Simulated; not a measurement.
{"subject": "Diffusion of one Ir adatom on Ag(111) under 3% of biaxial compression", "series": ["Adatoms on Ag(111) under 3% of biaxial compression, in which the adatom changes", "Ir adatoms on Ag(111), under strain, in which the biaxial strain changes"], "substrate": "The cell has Ag₆₄ and one adatom, in 11.19 × 11.19 Å at 60°, and is 22.6 Å high. It was cut from the fcc crystal (a = 4.077 Å in r²SCAN+rVV10), with close-packed rows along x, and its lowest 32 atoms are held. The clean slab was relaxed in each semilocal method, also from one random shake, which found nothing lower by over 0.02 eV. No other reconstruction was tried, whatever the real face does.", "method": {"r²SCAN+rVV10": "Plane-wave PAW in the DFT code, with a cutoff of 570 eV (the middle of a smooth one), 3 × 3 k-points centred on Γ, Gaussian smearing of 0.15 eV extrapolated to zero, and a dipole correction. Spin is collinear, with a free moment. Each site and saddle is converged to 0.03 eV/Å on DFT's own forces, and each saddle's DFT curvature along its path is negative or nearly zero, unless a doubt says otherwise. Forces had an SCF tolerance of 1e-6 eV an atom, which is looser than the default. Each energy had the default, and the program's search for lower electronic states.", "PBEsol": "Converged in the same way at its own lattice constant (-0.6%), with a cutoff of 420 eV. Its points began at r²SCAN+rVV10's, and it had no search of its own for other sites or paths.", "RPBE": "Converged in the same way at its own lattice constant (+3.3%), with a cutoff of 420 eV. Its points began at r²SCAN+rVV10's, and it had no search of its own for other sites or paths.", "search": "The learned potential PET-MAD-S v1.6.0, corrected to this case's 20 r²SCAN+rVV10 points, proposed the structures. From 6 unlike places it found 3 sites and traced 3 paths between sites, and 6 exchanges with one surface atom, of which DFT followed the lowest if it came within about 0.6 eV of the hops. Every energy here is DFT's, but which sites a saddle joins, and the stability of each point in other directions, rest on that corrected potential. An exchange that DFT didn't follow can still end far below the adatom's lowest site.", "left_out": "The energies have no zero-point or thermal part, and no spin–orbit coupling. The cell is neutral, and the surface has no defects but those named."}, "known_errors": ["No measurement on a strained, capped, alloyed or partly covered metal was compared. Against 87 measured barriers on flat faces, mostly of metals, r²SCAN+rVV10's median error is 26% (0.08 eV), more often too high than too low, which misses our mark of 20%. Between cases that share an adatom or a substrate and differ by over 0.1 eV, it has the right order in 169 of 186 pairs, with a mean error of 47% of the mean difference. The measurements have errors too, and those of different laboratories sometimes differ severalfold. On the 67 that all three have, the median errors are 25% in r²SCAN+rVV10, 26% in PBEsol and 19% in RPBE.", "Against 26 measured adsorption energies of metal atoms, nearly all on metals, r²SCAN+rVV10's median error is 26% (0.53 eV; always guessing the measured median gives 15%), and it binds too strongly in 21. That misses our mark of 10%.", "A harder search from other starts, begun on another potential, was made for 24 random cases of this sort. It changed none of 31 barriers by over 0.03 eV, and 2 more had a value in only one of the searches. Rearranged structures are only met by chance, and it met one over 0.1 eV below the usual search's lowest in 1 of those cases. In one its lowest site was 1.6 eV (20%) higher.", "In 15 random cases on flat metals, two more layers with a finer k-mesh and more vacuum changed barriers by a mean of 0.01 eV (2% of their mean size) and at most 0.03 eV, and adsorption energies by a mean of 0.04 eV (1% or less of their mean size) and at most 0.14 eV. In 1 case the larger cell gave no barrier. In one more the two cells' lowest sites were unlike structures, 2.8 eV apart.", "In 11 random cases on flat metals, a wider cell changed barriers by a mean of 0.01 eV (3% of their mean size) and at most 0.07 eV, and adsorption energies by a mean of 0.04 eV (1% of their mean size) and at most 0.11 eV. In one more the two cells' lowest sites were unlike structures, 1.1 eV apart."], "meanings": "An adsorption energy is from the clean slab and the free atom, and is negative where the atom binds. A barrier for hopping is the highest saddle on the lowest route that was found from the adatom's lowest site to a copy of it, less that site's energy. A structure counts as rearranged, and not as a site, if an atom of the slab has left its place, or if the adatom lies over 2 Å below where it would touch the slab from above (by covalent radii).", "energies_eV": {"barrier for hopping, in the easiest direction": {"r²SCAN+rVV10": 0.046, "PBEsol": 0.096, "RPBE": 0.096}, "adsorption energy": {"r²SCAN+rVV10": -3.169, "PBEsol": -3.857, "RPBE": -2.596}}, "agreement_between_methods": ["The barrier for hopping spans 0.050 eV among these 3 methods, or 63% of their mean size.", "The adsorption energy spans 1.261 eV among these 3 methods, or 39% of their mean size.", "They agree on the sign of each energy that more than one of them gives."], "rates_per_second": {"about": "At 25, 100, 250 and 400 °C, for crossing one copy of that saddle from the site that its barrier counts from, by transition-state theory with no tunnelling or recrossing. Every method takes r²SCAN+rVV10's prefactors, which treat the adatom alone, on a held slab, as a quantum harmonic oscillator. The prefactors haven't been checked against measurements, and an error of 0.1 eV in a barrier changes a rate 49-fold at 25 °C and 5.6-fold at 400 °C.", "hopping, in the easiest direction": {"prefactor": "1.5e12, 1.5e12, 1.5e12, 1.5e12 (from vibrations of 1.2, 2.4 and 3.7 THz at the site, and 2.1 and 3.5 THz across the saddle)", "note": "The barrier is under 3 kT from 25 °C in r²SCAN+rVV10, and from 100 °C in PBEsol and RPBE. The motion is then no longer by separate hops, and the rate is only a scale.", "r²SCAN+rVV10": "2.5e11, 3.6e11, 5.5e11, 6.8e11", "PBEsol": "3.6e10, 7.7e10, 1.8e11, 2.9e11", "RPBE": "3.6e10, 7.7e10, 1.8e11, 2.9e11", "fastest_over_slowest": "7, 4.7, 3, 2.4"}}, "routes_in_r²SCAN+rVV10": {"barrier for hopping, in the easiest direction": "Routes of this height span the whole plane. On the corrected potential one of them has 4 moves, of 0.9, 0.8, 0.8 and 0.7 Å, and advances by (2.8, 0.0) Å."}, "sites_and_saddles_in_r²SCAN+rVV10": {"lowest site": {"place": "a bridge", "nearest_neighbours_A": "2 Ag at 2.58, 1 Ag at 2.84, 1 Ag at 2.88", "height_over_the_clean_slab's_outermost_atom_A": 1.94, "most_displaced_atom_of_the_slab": "Ag, by 0.31 Å", "adatom's_Bader_charge_e": -0.28, "adatom's_Hirshfeld_moment_muB": 1.38, "cell's_moment_muB": 1.25, "change_in_the_work_function_eV": 0.0, "atoms_around_the_adatom_A": "Ir 0.00 0.00 0.00; Ag 1.51 -0.05 -2.09; Ag -1.51 -0.04 -2.09; Ag 0.00 2.29 -1.67; Ag 0.00 -2.36 -1.65; Ag -2.81 2.40 -1.93; Ag 2.81 2.40 -1.93; Ag 2.82 -2.48 -1.92; Ag -2.82 -2.48 -1.92"}, "saddle of the hop": {"energy_over_the_lowest_site_eV": 0.046, "place": "0.2 Å from an hcp hollow (above an atom of the second layer)", "nearest_neighbours_A": "2 Ag at 2.60, 1 Ag at 2.67", "height_over_the_clean_slab's_outermost_atom_A": 1.98, "most_displaced_atom_of_the_slab": "Ag, by 0.13 Å", "adatom's_Bader_charge_e": -0.25, "adatom's_Hirshfeld_moment_muB": 1.59, "cell's_moment_muB": 1.6, "change_in_the_work_function_eV": -0.03, "adatom's_rough_share_of_the_motion_along_the_path": 0.63, "atoms_around_the_adatom_A": "Ir 0.00 0.00 0.00; Ag -1.47 0.60 -2.06; Ag 1.47 0.60 -2.06; Ag 0.00 -1.86 -1.91; Ag 0.00 2.95 -1.86; Ag -2.80 -1.85 -1.94; Ag 2.80 -1.85 -1.94"}, "other site 1": {"energy_over_the_lowest_site_eV": 0.026, "place": "an fcc hollow (above no atom of the second layer)", "nearest_neighbours_A": "2 Ag at 2.62, 1 Ag at 2.63", "height_over_the_clean_slab's_outermost_atom_A": 1.97, "most_displaced_atom_of_the_slab": "Ag, by 0.08 Å", "adatom's_Bader_charge_e": -0.25, "adatom's_Hirshfeld_moment_muB": 1.55, "cell's_moment_muB": 1.5, "change_in_the_work_function_eV": -0.02, "atoms_around_the_adatom_A": "Ir 0.00 0.00 0.00; Ag 1.42 -0.86 -2.02; Ag -0.03 1.66 -2.02; Ag -1.47 -0.85 -2.00; Ag 2.75 1.59 -1.91; Ag -0.03 -3.24 -1.92; Ag -2.82 1.59 -1.92"}}, "clean_surface": {"work_function_eV": {"r²SCAN+rVV10": 4.52, "PBEsol": 4.64, "RPBE": 4.24}, "top_layer's_d_band_centre_from_the_Fermi_level_eV": {"r²SCAN+rVV10": {"Ag": -4.57}}}, "free_atom": {"moment_muB": {"r²SCAN+rVV10": 3.0, "PBEsol": 3.0, "RPBE": 3.0}}, "notes_on_the_results": {"doubts": ["The methods give the adatom unlike spins at its lowest site, with 1.4 μB in r²SCAN+rVV10, 0.0 μB in PBEsol and 0.8 μB in RPBE."]}, "run_times": ["r²SCAN+rVV10 relaxation of a bulk metal in the DFT code (1 atoms): 8 s on 8 vCPUs (AMD EPYC).", "r²SCAN+rVV10 relaxation of a clean slab (64 atoms): 320 s on 16 vCPUs (AMD EPYC).", "search for sites and paths on the learned potential PET-MAD-S v1.6.0 (65 atoms): 310 s on 8 vCPUs (AMD EPYC).", "r²SCAN+rVV10 single points that steer the search in the DFT code, 5 runs (65 atoms): 23 to 40 s each on one H100.", "search for sites and paths on the learned potential PET-MAD-S v1.6.0, corrected to the DFT points so far, 3 runs (65 atoms): 180 to 337 s each on 8 vCPUs (AMD EPYC, Intel Xeon).", "r²SCAN+rVV10 points that settle a minimum, and its search for lower states, in the DFT code, 3 runs (65 atoms): 40 to 74 s each on one H100.", "r²SCAN+rVV10 points that settle a saddle, and its search for lower states, in the DFT code, 2 runs (65 atoms): 69 to 93 s each on one H100.", "r²SCAN+rVV10 single point of a clean slab, with the search for lower states, in the DFT code (64 atoms): 34 s on one H100.", "r²SCAN+rVV10 states of a free atom in the DFT code (1 atoms): 242 s on 8 vCPUs (AMD EPYC).", "r²SCAN+rVV10 single points for the adatom's vibrations in the DFT code, 2 runs (65 atoms): 57 to 64 s each on one H100.", "PBEsol relaxation of a bulk metal in the DFT code (1 atoms): 8 s on 8 vCPUs (AMD EPYC).", "PBEsol relaxation of a clean slab, 2 runs (64 atoms): 29 to 242 s each on 16 vCPUs (AMD EPYC, Intel Xeon).", "PBEsol single point of a clean slab, with the search for lower states, in the DFT code (64 atoms): 573 s on 16 vCPUs (Intel Xeon).", "PBEsol states of a free atom in the DFT code (1 atoms): 30 s on 8 vCPUs (AMD EPYC).", "PBEsol points that settle a minimum, and its search for lower states, in the DFT code, 3 runs (65 atoms): 30 to 46 s each on one H100.", "PBEsol points that settle a saddle, and its search for lower states, in the DFT code, 2 runs (65 atoms): 37 to 47 s each on one H100.", "RPBE relaxation of a bulk metal in the DFT code (1 atoms): 8 s on 8 vCPUs (AMD EPYC).", "RPBE relaxation of a clean slab, 2 runs (64 atoms): 37 to 377 s each on 16 vCPUs (AMD EPYC 9755, Intel Xeon).", "RPBE single point of a clean slab, with the search for lower states, in the DFT code (64 atoms): 329 s on 16 vCPUs (AMD EPYC).", "RPBE states of a free atom in the DFT code (1 atoms): 49 s on 8 vCPUs (AMD EPYC).", "RPBE points that settle a minimum, and its search for lower states, in the DFT code, 3 runs (65 atoms): 35 to 52 s each on one H100.", "RPBE points that settle a saddle, and its search for lower states, in the DFT code, 2 runs (65 atoms): 42 to 47 s each on one H100."]}